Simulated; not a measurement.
{"formula": "CdZn4Te4Se", "space_group": "Imm2", "property": "large polarons", "method": {"name": "r²SCAN+rVV10, by Fröhlich's model and Feynman's solution of it, from the band masses, the Born charges and the vibrations at Γ, with the response to a field in r²SCAN", "program": "dft", "known_error": "In our tests on six simple semiconductors and halides, the electrons' coupling lay within 20% of the value that follows from measurements in five (listed by Devreese, arXiv:cond-mat/0004497) and was half of it in CuCl (whose measured phonon we took from memory), and holes, edges of d or f bands and compounds of Pb, Bi or Po weren't tested."}, "notes": ["Spin–orbit coupling is left out. Where an edge is made of the levels of Te or Se, other than s levels, it can change that carrier's mass severalfold, and the other values change with the mass.", "Masses are in electron masses, at the polar phonons' energy from each band edge, and α is the Fröhlich coupling. The model leaves out short-range forces, which can trap a carrier whatever its α.", "The remaining notes are on the crystal's structure and ground state.", "The gap in r²SCAN+rVV10 is typically 20 to 30% too narrow, by our tests.", "With spin–orbit coupling a gap in r²SCAN+rVV10 is usually too narrow, so it needn't be nearer the real one than the gap without."], "structure": {"cell": {"a": 4.304, "b": 21.417, "c": 6.097}, "sites": [["Cd", "2a", 0, 0, 0], ["Zn", "4d", 0, 0.2029, 0.0334], ["Zn", "4d", 0, 0.4032, 0.0313], ["Te", "4d", 0, 0.1029, 0.2845], ["Te", "4d", 0, 0.3027, 0.2844], ["Se", "2b", 0, 0.5, 0.2459]], "relaxed_in": "r²SCAN+rVV10", "starting_structure": "a calculated one, made by putting other elements into a structure from the Materials Project or the Crystallography Open Database and relaxing it with the learned potential PET-OMat"}, "values": {"electron_frohlich_coupling": 0.273, "electron_polaron_binding_meV": 6.9, "electron_polaron_mass_m_e": 0.12, "hole_frohlich_coupling": 0.55, "hole_polaron_binding_meV": 14, "hole_polaron_mass_m_e": 0.41, "mean_longitudinal_polar_phonon_meV": 25}, "ground_state": {"method": "r²SCAN+rVV10", "program": "dft", "energy_above_hull_meV_per_atom": 13, "magnetic_order": "none"}, "notes_on_the_results": {"notes": ["ε∞ is 7.56 and ε₀ is 10.3, and 1/ε∞ − 1/ε₀, as a mean over directions, is 0.0353. The longitudinal polar modes that screen most lie between 23 and 28 meV.", "Electrons, at Γ: the conductivity mass is 0.11, and α uses ⟨√m⟩² = 0.11. Summed over the polar modes, α is 0.27, and with a mean phonon of 25 meV the length √(ħ/2mω) is 37.1 Å. The polaron is bound by 6.9 meV, and its mass is 0.12.", "Holes, at Γ: the conductivity mass is 0.36, and α uses ⟨√m⟩² = 0.44. Summed over the polar modes, α is 0.55, and with a mean phonon of 25 meV the length √(ħ/2mω) is 18.5 Å. The polaron is bound by 13.9 meV, and its mass is 0.41. With the band's anisotropy, the coupling adds to the polaron's mass, to first order, as α = 0.79 would in a round band. By direction and band, the masses run from about 0.090 to 3.8 or more, so one mass stands for them only roughly.", "Each band within 0.12 eV of an edge is calculated out to 0.4 Å⁻¹ from it, and interpolated smoothly between the calculated directions. The conductivity mass is from the carriers' mean squared speed in those bands, by Boltzmann's weights. Their kT is set to two fifths of the phonons' energy, so that a parabolic band's current would be carried at that energy.", "For the coupling and the range of masses, a band is taken as a parabola in each direction, which understates α and the polaron's mass where it flattens further out. Where it doesn't reach the phonons' energy, the parabola is fitted where it comes nearest to that, and is rough. In the coupling, a split-off band counts by its Boltzmann factor at 300 K, or is left out if it's over 0.04 eV away and flat in some direction. A polaron's mass is the conductivity mass times the factor that Feynman's whole solution gives for the ellipsoid that best fits its band."]}, "run_times": {"this_property": ["r²SCAN+rVV10 finite-difference Γ-point phonons with their ground state (10 atoms, 64 k-points): 80 s on 16 vCPUs (AMD EPYC).", "r²SCAN DFPT permittivity and Born charges with their ground state (10 atoms, 64 k-points, 432-point k-mesh for the density and further k-points of its own for the field's response): 1.7 min on 16 vCPUs (AMD EPYC).", "r²SCAN+rVV10 single point with band energies (10 atoms, 36 k-points, bands at 56 k-points): 11 s on 16 vCPUs (AMD EPYC).", "r²SCAN+rVV10 single point with band energies (10 atoms, 36 k-points, bands at 169 k-points): 64 s on 4 vCPUs (Intel Xeon).", "Together these used 56 vCPU-minutes."]}}